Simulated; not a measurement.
{"formula": "WO3", "space_group": "P2_1/c", "property": "point defect", "of": {"defect": "Si on W's site"}, "method": {"name": "r²SCAN supercell at one k-point, searched from several starting structures in PBEsol, relaxed in VASP, given its energies by single points in our DFT code, corrected for its size, and set against HSE06's band edges, with VASP's changes of energy in a larger supercell of 160 atoms", "program": "VASP 6.6.1 for the supercells' structures, with our DFT code for their energies, our DFT code for the band edges and the permittivity, and pydefect 0.10.1 for the correction", "known_error": "This sort of defect wasn't checked systematically, but donors' levels deeper than 0.1 eV were 0.4 eV from measured ones on average, and anion vacancies' 0.6 eV; formation energies were 0.5 eV off for Schottky and Frenkel pairs, nearly all in halides, and a like calculation of neutral oxygen vacancies was 0.8 eV off; those tests had no larger supercell. All those tests but the oxygen vacancies' had VASP's energies for the supercells, and not our DFT code's. The cells weren't relaxed again in our DFT code, which would usually change the energies only slightly."}, "notes": ["Charges from +2 to −2 were calculated, in a supercell of 64 atoms whose images lie 10.4 Å apart. There, at one mean-value k-point, away from Γ, VASP relaxed 58 defect structures with PBEsol, and then, with r²SCAN, the best at each charge that the defect held. A relaxation stops, often at its first step in the second functional, once it is predicted to gain under 4 meV more in the first or 8 meV in the second, and that gain is counted. One that runs out of steps may have up to 50 meV left. The size correction (after Kumagai and Oba) uses a static permittivity of 10 to 60 by axis.", "O₂ is taken as no richer than at 1000 K and 1 bar, and all else is at 0 K.", "Only the nearest neighbours are listed, so longer bonds may be left out. In such a compound of W, HSE06's gap may be too wide as well as too narrow, and the levels' depths err with it. The edges' error also passes into the formation energies of charged states, and of those with a shallow or localised carrier.", "The remaining notes are on the crystal's structure and ground state.", "The gap in r²SCAN is typically 20 to 30% too narrow, by our tests."], "caution": "Some of these results are doubtful; see the notes after them.", "structure": {"cell": {"a": 5.285, "b": 5.193, "c": 7.742, "beta": 91.37}, "sites": [["W", "4e", 0.2458, 0.2351, 0.2139], ["O", "4e", 0.0395, 0.5372, 0.2827], ["O", "4e", 0.2482, 0.1849, 0.4941], ["O", "4e", 0.4687, 0.5315, 0.7173]], "relaxed_in": "r²SCAN", "starting_structure": "a calculated one from the Materials Project"}, "values": {"host_band_gap_eV": 3.09, "stable_charges": null, "transition_levels": [{"charges": "+1/0", "above_valence_band_eV": null, "below_conduction_band_eV": null}, {"charges": "0/-2", "above_valence_band_eV": null, "below_conduction_band_eV": null}], "formation_energy_with_fermi_level_at_valence_band_top_eV": {"+1": 2.75, "0": null, "-2": 7.01}, "formation_energy_with_fermi_level_in_mid_gap_eV": null, "growth_for_these_energies": {"favours_the_defect": "most", "chemical_potentials_from_elements_at_0_K_eV": {"Si": -6.86, "W": -5.95}, "in_equilibrium_with": ["O₂ gas at 1000 K and 1 bar", "solid SiO₂ from the Materials Project"]}, "unpaired_electrons": {"+1": 1, "0": 0, "-2": 0}}, "ground_state": {"method": "r²SCAN", "program": "our DFT code", "energy_above_hull_meV_per_atom": 0, "magnetic_order": "none"}, "notes_on_the_results": {"notes": ["Aligned by the mean electrostatic potential, HSE06's valence-band top lies 0.68 eV below r²SCAN's, and its conduction-band bottom 0.28 eV above r²SCAN's, whose gap is 2.12 eV with the supercell's settings. These values leave out spin–orbit coupling, which narrows the ground state's gap by 0.02 eV. Unless it is said below, a deep level stays put while those edges move, so its depth changes by that edge's shift.", "The formation energies and levels are from single points in our DFT code with r²SCAN, at the same k-point, on the structures that VASP relaxed: the perfect cell's and the defect's at charges of +2, +1, 0, −1 and −2, and also as the trapped hole distorts it. The elements' energies are our DFT code's too, as the chemical potentials are. The structures, the spins, the orbitals that decide which states count, the changes in the larger supercell and the relaxation that follows a capture are VASP's. So are r²SCAN's own gap and band edges above.", "With r²SCAN, VASP also relaxed the states that are stable or nearly so in a larger supercell, of 160 atoms whose images lie 13.9 Å apart, and corrected them likewise. That changed their energies by −0.07 eV at +1, +0.02 eV at 0, −0.02 eV at −1, −0.03 eV at −1 with the hole trapped and −0.10 eV at −2. The results include those changes, while the structures, the relaxation that follows a capture and any other state's energy are the first cell's. Counting from the valence-band top, the first cell alone gave (+1/−2) at 1.43 eV. Not all of that is settled. A still larger cell might move the formation energy by up to as much again, either way.", "At a charge of −2, it has 5 O at 1.69 to 1.84 Å, where W had 5 O at 1.75 to 2.00 Å. At a charge of +1, with one unpaired electron and 84% of the atoms' spin on two O, it has 6 O at 1.65 to 1.93 Å, where W had 5 O at 1.75 to 2.00 Å, and lies 0.6 Å off the site, and one O atom has moved 1.2 Å off its site, and two O have formed a bond of 1.37 Å.", "The following capture's numbers are only for information, and aren't settled, since the energy of one of its two charges isn't. At a charge of 0 the defect can capture a hole from the valence-band top, which frees 1.76 eV. The atoms then move, by 2.5 amu^½ Å in mass-weighted distance, and give 0.84 eV to phonons, so the emission peaks at 0.92 eV. Of that relaxation, 0.25 eV is the correction for the cell's size, mostly for the ions' polarisation beyond it. The motion and its forces are only those within the cell. By the forces that set off that motion, the phonons' mean energy is 54 meV, and so the Huang–Rhys factor is 16. That makes the band 0.50 eV wide at half its height in the cold, and 0.57 eV at 300 K. The two states' parabolas cross 0.25 eV up, which is the classical barrier to capture without light. Any error in HSE06's gap passes into these energies. This capture is at the level (+1/0), 1.76 eV above the valence-band top and 1.33 eV below the conduction-band bottom. That isn't among the levels above, since the state at a charge of 0 misses being stable by 0.34 eV where it comes nearest. In that state, it has 6 O at 1.69 to 1.89 Å, where W had 5 O at 1.75 to 2.00 Å, and lies 0.5 Å off the site, and one O atom has moved 1.0 Å off its site, and two O have formed a bond of 1.53 Å.", "These further numbers aren't settled. A state at a charge of +2 isn't counted, since this method can't put a further, loosely held hole on the same footing as the trapped first one. If it is counted, then by r²SCAN's own states, at +2, +1, 0, −1 and −2, without the trapped one, (+2/+1) lies 0.33 eV above the valence-band top.", "The closed shell at a charge of 0 came out unstable beside a stable open one, from whose structure it wasn't started. So a lower form or spin of it may have been missed, and its energy and levels aren't settled. That charge may be the lowest in mid-gap, so the energy there isn't settled.", "These numbers aren't settled, and are only for information. The charges that came out stable are +1 and −2. With the Fermi level at the valence-band top, the formation energy came out at 4.50 eV at a charge of 0. Counted from the valence-band top, the runs put the level (+1/−2) at 1.42 eV. In mid-gap the formation energy came out at 3.92 eV.", "With the Fermi level at the valence-band top, the formation energy is 5.95 eV at a charge of −1. By these runs that charge is never stable.", "No functional gave this defect settled charges or levels, so there are none to compare."]}, "run_times": {"this_property": ["Our DFT code, r²SCAN single point, 8 runs: from 5 s (16 atoms, 48 k-points) to 32 s (64 atoms, 1 k-point) on 4 vCPUs, summing to 2.9 min.", "Our DFT code, HSE06 single point with band energies (16 atoms, 48 k-points, bands at 4 k-points): 72 s on 16 vCPUs (Intel Xeon).", "Our DFT code, r²SCAN single point with band energies, 2 runs (16 atoms, 96 k-points): 7 s (bands at 4 k-points) and 13 s (bands at 14 k-points) on 4 vCPUs.", "Our DFT code, r²SCAN DFPT Γ-point phonons, permittivity and Born charges with their ground state (16 atoms, 72 k-points, further k-points of its own for the field's response): 84 s on 16 vCPUs (Intel Xeon).", "pydefect, finite-size charge corrections, 57 runs: 1 to 7 s each on 4 vCPUs (AMD EPYC), summing to 3.0 min.", "Its runs, timed or not, include those on the perfect crystal, and any on an element, but not those behind its hull of competing phases."]}}